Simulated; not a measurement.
{"material": "amorphous Be₂La₂O₅ on GaN", "family": "amorphous insulators on GaN and silicon carbide", "design": {"channel": "GaN", "host": "Be", "guest": "La", "share": 0.5, "nitrogen": 0}, "what": "one cell of amorphous Be₂La₂O₅", "formula": "Be24La24O60", "method": "Quenched from the melt with the learned potential PET-MAD, which also gave the vibrations, and relaxed with its cell in r²SCAN (our DFT code). The gap with vibrations is from one snapshot, so its difference from the gap at rest is noisy. A gap is at Γ. It passes over one filled level for every 20 anions, and up to as many empty ones that are spread over fewer than ten atoms. The optical permittivity is from r²SCAN in VASP.", "check_against_measurements": {"summary": "Barriers for holes were compared with 18 photoemission values from three groups, mostly of simple oxides on GaN. A change of insulator within one group's values was 0.63 eV off, against 1.03 eV for predicting no change, but among the metal oxides alone it was hardly better than predicting no change. Barriers for electrons failed the same check (1.6 eV off, no better than no change), and oxynitrides, the interface's own dipole and the other properties are unchecked.", "properties": {"barrier for holes": {"bar": "missed, with an error in a change of 0.63 eV, where 0.5 was allowed and predicting no change gives 1.03", "least_change_taken_as_resolved": "0.65 eV"}}, "failed": {"barrier for electrons": "an error in a change of 1.63 eV, against a bar of 0.50 and 1.60 for predicting no change"}}, "known_limit": "Against 12 measured cases on GaN and SiC, ten of this method's conduction edges were within about 0.8 eV, as often high as low. MgO's was about 3 eV too low, and that of an oxide of Al and Ti 1.5 eV too high. So a change in the barrier for electrons between insulators was no better than predicting none.", "caveats": ["By our own rule, a cell is partly crystallised if its cations' strongest Bragg peak is over half a perfect crystal's. Glassy ones have 0.15 to 0.4 of it, and some lie between.", "The hybrid's gaps of these glasses can miss those of real films by about 2 eV either way. Silica's is 9.9 eV against a measured 8.9 (Afanas'ev and Stesmans, 2000), and MgO's barriers on GaN are 2.3 eV for holes and 0.1 for electrons, against a measured 1.2 and 2.8 (Supardan and colleagues, 2019)."], "quench_ps": 14.7, "partly_crystallised": false, "density_g_cm3": 5.322, "optical_permittivity_zz": 3.813, "gap_ev": {"r2scan": 4.375, "hse06": 5.461, "dielectric_dependent_pbe0": 6.331, "dielectric_dependent_pbe0_with_vibrations": 6.001}, "cations": {"Be": {"anions_around": 3.542, "median_bond_angstrom": 1.613}, "La": {"anions_around": 7.292, "median_bond_angstrom": 2.497}}, "largest_force_left_ev_angstrom": 0.044, "structure_from_learned_potential": {"lattice_angstrom": [[11.195, 0.0, 0.0], [0.0, 11.195, 0.0], [0.0, 0.0, 11.195]], "sites_fractional": [["Be", 0.5605, 0.2863, 0.7301], ["O", 0.438, 0.5018, 0.9445], ["O", 0.5609, 0.9008, 0.6782], ["Be", 0.0329, 0.184, 0.2873], ["La", 0.1182, 0.6615, 0.5415], ["O", 0.2366, 0.692, 0.8957], ["O", 0.9113, 0.3691, 0.8349], ["La", 0.6265, 0.633, 0.3345], ["O", 0.648, 0.7958, 0.466], ["O", 0.1616, 0.4644, 0.8048], ["O", 0.0814, 0.073, 0.5938], ["O", 0.4484, 0.7495, 0.8261], ["O", 0.2719, 0.0663, 0.072], ["O", 0.259, 0.7737, 0.6788], ["La", 0.4353, 0.7685, 0.5564], ["Be", 0.4074, 0.9073, 0.3461], ["La", 0.8974, 0.0792, 0.4887], ["O", 0.6636, 0.9304, 0.0699], ["Be", 0.3643, 0.2793, 0.615], ["Be", 0.6029, 0.3735, 0.3391], ["O", 0.7048, 0.0254, 0.407], ["Be", 0.5157, 0.4708, 0.565], ["Be", 0.7673, 0.3879, 0.1612], ["La", 0.3409, 0.5519, 0.7485], ["La", 0.8951, 0.6388, 0.1252], ["La", 0.6605, 0.5541, 0.824], ["O", 0.5296, 0.4518, 0.4268], ["La", 0.2182, 0.0732, 0.4451], ["O", 0.2734, 0.9334, 0.8649], ["O", 0.9964, 0.1177, 0.8301], ["O", 0.5149, 0.1181, 0.0807], ["O", 0.771, 0.1695, 0.8553], ["Be", 0.7701, 0.3232, 0.6106], ["Be", 0.5619, 0.8175, 0.7893], ["O", 0.7305, 0.2822, 0.0832], ["La", 0.9379, 0.2497, 0.0091], ["O", 0.3957, 0.9552, 0.4811], ["O", 0.4176, 0.7715, 0.3293], ["O", 0.9969, 0.803, 0.2487], ["La", 0.9513, 0.4162, 0.3678], ["Be", 0.8709, 0.1139, 0.7569], ["O", 0.5393, 0.2632, 0.8753], ["Be", 0.6761, 0.824, 0.1526], ["Be", 0.7082, 0.8898, 0.3868], ["La", 0.0872, 0.9287, 0.7476], ["La", 0.5246, 0.1191, 0.463], ["O", 0.9923, 0.7537, 0.6879], ["Be", 0.4039, 0.04, 0.138], ["O", 0.1546, 0.8371, 0.4233], ["O", 0.8976, 0.4307, 0.1581], ["La", 0.2292, 0.4619, 0.0198], ["Be", 0.5486, 0.9916, 0.0117], ["Be", 0.2964, 0.9281, 0.0088], ["O", 0.7926, 0.411, 0.5121], ["Be", 0.3053, 0.7955, 0.8161], ["O", 0.1116, 0.2643, 0.3809], ["O", 0.5819, 0.2446, 0.3051], ["O", 0.2789, 0.2244, 0.7046], ["O", 0.0133, 0.8276, 0.9495], ["O", 0.3523, 0.2437, 0.4829], ["O", 0.339, 0.5604, 0.1797], ["O", 0.5417, 0.5881, 0.6348], ["O", 0.8804, 0.0527, 0.0685], ["O", 0.8907, 0.2081, 0.3118], ["O", 0.5572, 0.1483, 0.6742], ["O", 0.8081, 0.5872, 0.6839], ["O", 0.192, 0.2594, 0.957], ["O", 0.0848, 0.1883, 0.1557], ["O", 0.402, 0.0204, 0.2739], ["La", 0.5163, 0.3284, 0.0885], ["La", 0.7217, 0.1025, 0.2018], ["O", 0.2211, 0.8264, 0.0796], ["La", 0.4399, 0.7009, 0.0438], ["La", 0.0785, 0.2866, 0.7156], ["La", 0.2114, 0.709, 0.2568], ["O", 0.3006, 0.5571, 0.5372], ["O", 0.1233, 0.54, 0.3487], ["La", 0.9855, 0.5884, 0.8204], ["La", 0.8093, 0.927, 0.917], ["O", 0.3092, 0.3045, 0.155], ["O", 0.4644, 0.3689, 0.6537], ["O", 0.6913, 0.3528, 0.7216], ["O", 0.6657, 0.4457, 0.2354], ["O", 0.0441, 0.0274, 0.3316], ["O", 0.822, 0.5926, 0.9431], ["O", 0.8591, 0.2221, 0.651], ["Be", 0.572, 0.0242, 0.7316], ["Be", 0.8748, 0.7772, 0.3318], ["O", 0.9992, 0.4869, 0.5901], ["O", 0.6313, 0.6974, 0.131], ["La", 0.0641, 0.9723, 0.1209], ["O", 0.8427, 0.6369, 0.3395], ["Be", 0.031, 0.8818, 0.3704], ["O", 0.4329, 0.9167, 0.0438], ["Be", 0.8024, 0.2936, 0.7895], ["Be", 0.2152, 0.2057, 0.0952], ["La", 0.2913, 0.4081, 0.3582], ["Be", 0.6339, 0.1606, 0.8757], ["O", 0.7556, 0.8441, 0.2636], ["O", 0.5841, 0.0278, 0.8729], ["O", 0.0895, 0.6201, 0.0586], ["O", 0.9053, 0.8596, 0.4473], ["Be", 0.1404, 0.7409, 0.9896], ["La", 0.7849, 0.7908, 0.6252], ["O", 0.6866, 0.7718, 0.8243], ["La", 0.3496, 0.1413, 0.8752], ["Be", 0.8626, 0.501, 0.5948], ["O", 0.8472, 0.9816, 0.7077]]}, "structure_after_r2scan": {"lattice_angstrom": [[11.252, 0.207, -0.269], [0.207, 10.967, -0.075], [-0.269, -0.075, 11.414]], "sites_fractional": [["Be", 0.5575, 0.2949, 0.7278], ["O", 0.428, 0.494, 0.9558], ["O", 0.492, 0.9202, 0.6842], ["Be", 0.0402, 0.1783, 0.2877], ["La", 0.1232, 0.6468, 0.5468], ["O", 0.2402, 0.6902, 0.9026], ["O", 0.9031, 0.3816, 0.8474], ["La", 0.6256, 0.6342, 0.3453], ["O", 0.6381, 0.8176, 0.4646], ["O", 0.1629, 0.4666, 0.8056], ["O", 0.0745, 0.0776, 0.6094], ["O", 0.454, 0.74, 0.8384], ["O", 0.2858, 0.059, 0.0881], ["O", 0.2624, 0.7627, 0.6876], ["La", 0.4135, 0.7756, 0.5463], ["Be", 0.4353, 0.8995, 0.3255], ["La", 0.901, 0.0942, 0.4854], ["O", 0.6686, 0.9154, 0.0592], ["Be", 0.3673, 0.2757, 0.6186], ["Be", 0.5928, 0.3748, 0.3411], ["O", 0.7169, 0.0366, 0.4091], ["Be", 0.4683, 0.4916, 0.5521], ["Be", 0.7624, 0.3851, 0.1716], ["La", 0.3438, 0.5475, 0.7612], ["La", 0.8914, 0.6418, 0.1302], ["La", 0.6584, 0.5773, 0.7988], ["O", 0.5162, 0.4564, 0.4224], ["La", 0.2156, 0.0838, 0.4765], ["O", 0.2693, 0.9311, 0.873], ["O", 0.9941, 0.1185, 0.8407], ["O", 0.5202, 0.1171, 0.0636], ["O", 0.77, 0.1768, 0.8572], ["Be", 0.7625, 0.3245, 0.6143], ["Be", 0.5389, 0.8264, 0.7786], ["O", 0.7248, 0.28, 0.0902], ["La", 0.9239, 0.2446, 0.0162], ["O", 0.3879, 0.9633, 0.4395], ["O", 0.4221, 0.7603, 0.3162], ["O", 0.9968, 0.8034, 0.2518], ["La", 0.9503, 0.417, 0.3696], ["Be", 0.8674, 0.1124, 0.7653], ["O", 0.5373, 0.2668, 0.8691], ["Be", 0.6706, 0.8212, 0.1563], ["Be", 0.6983, 0.9012, 0.3818], ["La", 0.0829, 0.9266, 0.7586], ["La", 0.5285, 0.1165, 0.4547], ["O", 0.9983, 0.7466, 0.6871], ["Be", 0.4328, 0.0289, 0.1319], ["O", 0.162, 0.82, 0.4333], ["O", 0.8879, 0.4349, 0.159], ["La", 0.2237, 0.4564, 0.0212], ["Be", 0.5565, 0.9838, 0.9974], ["Be", 0.2997, 0.9279, 0.0157], ["O", 0.7934, 0.4022, 0.5131], ["Be", 0.3075, 0.7915, 0.8241], ["O", 0.115, 0.2612, 0.3822], ["O", 0.5676, 0.2454, 0.3015], ["O", 0.2811, 0.2131, 0.6983], ["O", 0.0252, 0.8319, 0.9461], ["O", 0.3562, 0.2413, 0.4861], ["O", 0.3346, 0.5507, 0.181], ["O", 0.5309, 0.6035, 0.6242], ["O", 0.8779, 0.0412, 0.0694], ["O", 0.8966, 0.2074, 0.3051], ["O", 0.5582, 0.1559, 0.6661], ["O", 0.811, 0.5895, 0.6758], ["O", 0.1964, 0.2481, 0.9537], ["O", 0.0881, 0.1852, 0.1545], ["O", 0.4984, 0.9897, 0.2526], ["La", 0.5151, 0.3313, 0.086], ["La", 0.714, 0.0916, 0.1987], ["O", 0.2306, 0.8226, 0.0859], ["La", 0.4361, 0.6939, 0.0539], ["La", 0.0771, 0.2798, 0.7366], ["La", 0.2124, 0.703, 0.261], ["O", 0.3209, 0.5478, 0.5323], ["O", 0.1239, 0.5365, 0.3507], ["La", 0.9852, 0.5947, 0.8268], ["La", 0.8084, 0.8991, 0.9134], ["O", 0.3088, 0.2985, 0.1544], ["O", 0.4539, 0.379, 0.6565], ["O", 0.6864, 0.3624, 0.7205], ["O", 0.6673, 0.4422, 0.25], ["O", 0.0593, 0.0264, 0.3373], ["O", 0.8199, 0.6611, 0.9374], ["O", 0.8554, 0.2236, 0.6624], ["Be", 0.5554, 0.0327, 0.7273], ["Be", 0.8779, 0.7845, 0.336], ["O", 0.001, 0.4783, 0.5875], ["O", 0.6303, 0.6904, 0.1439], ["La", 0.0656, 0.97, 0.1247], ["O", 0.8464, 0.6435, 0.3511], ["Be", 0.041, 0.8818, 0.3754], ["O", 0.4412, 0.9131, 0.0306], ["Be", 0.7991, 0.301, 0.792], ["Be", 0.221, 0.1963, 0.097], ["La", 0.2943, 0.396, 0.3489], ["Be", 0.6355, 0.1636, 0.8735], ["O", 0.7524, 0.851, 0.2667], ["O", 0.5885, 0.0278, 0.8649], ["O", 0.0835, 0.621, 0.0535], ["O", 0.9187, 0.8683, 0.4479], ["Be", 0.1442, 0.7421, 0.9915], ["La", 0.7982, 0.7964, 0.6101], ["O", 0.6728, 0.7896, 0.7771], ["La", 0.3555, 0.1326, 0.877], ["Be", 0.8656, 0.4943, 0.5929], ["O", 0.8501, 0.9764, 0.7163]]}, "run_times": ["r²SCAN and HSE06 on the channel's crystal in our DFT code (4 atoms): 11 s on 16 vCPUs (Intel Xeon).", "melt, quench and vibrations of the glass with PET-MAD, 6 runs (108 atoms): 2,300 to 4,019 s each on 4 vCPUs (AMD EPYC).", "r²SCAN relaxation of the glass in our DFT code, 6 runs (108 atoms): 173 to 615 s each on 16 vCPUs (AMD EPYC, Intel Xeon).", "levels of the glass in our DFT code, once with HSE06 and twice with dielectric-dependent PBE0, 6 runs (108 atoms): 226 to 389 s each on 16 vCPUs (AMD EPYC, Intel Xeon).", "melt and quench of the insulator on the channel with PET-MAD, 10 runs (294 atoms): 801 to 4,355 s each on 16 vCPUs (AMD EPYC, Intel Xeon).", "r²SCAN relaxation of the stack in our DFT code, 10 runs (384 atoms): 479 to 1,226 s each on 16 vCPUs (AMD EPYC, Intel Xeon)."]}